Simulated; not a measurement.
{"formula": "Y2CoPt", "space_group": "Pmc2_1", "property": "relaxed structure and formation energy", "method": {"name": "r²SCAN", "program": "dft", "known_error": "On magnetic metals in our tests, it missed measured formation enthalpies by 0.08 eV per atom and volumes by 2% on average. Its competing phases and elements may have used any of our builds. Put on one zero, their energies agreed within 0.13 meV per atom in nine of ten, but about one magnetic run in fifty ended in another state."}, "notes": ["A learned potential took the relaxation's first steps, and DFT finished it. No distortion of lower symmetry was looked for, except any that an order of spins or orbitals brings, so the crystal may be unstable against one.", "The values with spin–orbit coupling rest on a further run, with no atom moved and the spins started along c. All the others leave it out.", "The hull is built from a list of measured and predicted phases of these elements, in the same method. Most of those were relaxed by a learned potential and then loosely by DFT, which in a few left the potential's cell as it was.", "In our tests the cohesive energies of 22 transition metals missed by 0.4 eV per atom on average, and a compound carries its elements' errors in proportion.", "The states at the Fermi level are averaged over about 0.1 eV.", "A label such as Y1 counts that element's sites, in the structure's order.", "The formation energy is relative to hcp Y (ferromagnetic in r²SCAN, unlike the real metal; the moments lower that metal by about 40 meV per Y atom), ferromagnetic fcc Co (lower in r²SCAN than its usual form) and fcc Pt.", "Our list of phases has no other structure of this formula, so none was compared.", "r²SCAN puts the magnetic metals Cr, Fe and Co too low in energy beside many of their compounds, so one that has been made can seem unstable, most of all where that element is among its competing phases. In our tests, the formation energies of CoSb, Co₂P, Zr₂Co, HfCo₂, FeGe, FeSi and Cr₃Si lay about 0.1 to 0.2 eV per atom above measured ones, but those of Pt's alloys with Cr or Fe (CrPt₃, FePt, FePt₃ and Fe₃Pt) lay about as far below.", "r²SCAN can give a metal moments that are too large, or that the real one lacks, and can choose the wrong order."], "caution": "Some of these results are doubtful; see the notes after them.", "values": {"formation_energy_eV_per_atom": -0.665, "energy_above_hull_meV_per_atom": 105, "cohesive_energy_eV_per_atom": 5.33, "band_gap_eV": 0.0, "states_at_fermi_level_per_eV_per_atom": 0.59, "unenhanced_sommerfeld_coefficient_mJ_per_K2_per_mol_of_atoms": 1.4, "density_g_per_cm3": 8.23, "volume_Å3_per_atom": 21.79, "magnetic_order": "antiferromagnetic", "kind_of_order_is_decided_in_this_method": true, "net_moment_μB_per_formula_unit": 0.0, "formation_energy_with_spin_orbit_eV_per_atom": -0.656, "band_gap_with_spin_orbit_eV": 0.0, "states_at_fermi_level_with_spin_orbit_per_eV_per_atom": 0.56, "dimensions_of_bonding": 3, "is_polar": true, "nearest_neighbours_Å": {"Co–Pt": 2.59, "Y–Co": 2.93, "Y–Pt": 2.94}, "neighbours": {"Y1": "4 Pt (2 at 2.94 and 2 at 2.95 Å), 3 Co (1 at 3.04, 1 at 3.07 and 1 at 3.11 Å) and 6 Y (2 at 3.64, 2 at 3.67 and 2 at 3.72 Å)", "Y2": "4 Co at 2.93 Å, 3 Pt (1 at 3.02, 1 at 3.04 and 1 at 3.10 Å) and 6 Y (2 at 3.64, 2 at 3.67 and 2 at 3.72 Å)", "Co": "2 Pt at 2.59 Å (104° apart) and 7 Y at 2.93 to 3.11 Å", "Pt": "2 Co at 2.59 Å (104° apart) and 7 Y at 2.94 to 3.10 Å"}, "shortest_distances_of_other_pairs_Å": {"Co–Co": 3.93, "Pt–Pt": 3.99}, "lowest_mixture_of_other_formulas": [{"formula": "Y5Pt3", "space_group": "P4/ncc", "share_of_atoms": 0.625, "formation_energy_eV_per_atom": -1.088, "structure_is_from": "Alexandria"}, {"formula": "Y3Co8", "space_group": "Im-3m", "share_of_atoms": 0.344, "formation_energy_eV_per_atom": -0.14, "structure_is_by_analogy": true}, {"formula": "YPt", "space_group": "Pnma", "share_of_atoms": 0.031, "formation_energy_eV_per_atom": -1.351, "structure_is_from": "the Materials Project"}], "energy_above_that_mixture_meV_per_atom": 105}, "structure": {"cell": {"a": 4.082, "b": 5.761, "c": 7.414}, "sites": [["Y", "2a", 0, 0.1168, 0], ["Y", "2b", 0.5, 0.3778, 0.3531], ["Co", "2a", 0, 0.3858, 0.6362], ["Pt", "2b", 0.5, 0.1292, 0.7142]], "relaxed_in": "r²SCAN", "before_relaxation": {"source": "a calculated one from the Open Quantum Materials Database", "space_group": "Pmc2_1", "cell": {"a": 4.154, "b": 5.619, "c": 7.283}, "sites": [["Y", "2a", 0, 0.1284, 0], ["Y", "2b", 0.5, 0.3789, 0.3535], ["Co", "2a", 0, 0.3892, 0.6363], ["Pt", "2b", 0.5, 0.1234, 0.7119]]}}, "notes_on_the_results": {"notes": ["In its magnetic order, a distortion shifts atoms by up to 0.06 Å, which is averaged out in the structure that is given."]}, "run_times": {"relaxation_and_ground_state": ["The learned potential PET-OMat, first guess at the structure, which DFT may not use (8 atoms): 8 s on 4 vCPUs (Intel Xeon).", "r²SCAN single point, 8 runs (8 atoms): from 21 s (200 k-points, light settings) to 69 s (200 k-points, spin-polarised, light settings) on 4 vCPUs (Intel Xeon), summing to 6.2 min.", "r²SCAN single point, 15 runs (spin-polarised): from 19 s (16 atoms, 90 k-points, light settings) to 91 s (16 atoms, 288 k-points) on 16 vCPUs (Intel Xeon), summing to 9.5 min.", "r²SCAN relaxation, 3 runs (spin-polarised): from 46 s (8 atoms, 224 k-points, 6 steps) to 54 s (16 atoms, 120 k-points, 5 steps) on 16 vCPUs (Intel Xeon), summing to 2.5 min.", "r²SCAN single point with band energies (16 atoms, 288 k-points, bands at 172 k-points, spin-polarised): 3.2 min on 16 vCPUs (Intel Xeon).", "r²SCAN single point with density of states (16 atoms, 48 k-points, 384-point k-mesh for the density of states, spin-polarised): 84 s on 16 vCPUs (Intel Xeon).", "r²SCAN+SOC single point with density of states (16 atoms, 48 k-points, 384-point k-mesh for the density of states): 3.0 min on 16 vCPUs (Intel Xeon).", "Together these used 5.7 vCPU-hours."]}}